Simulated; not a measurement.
{"material": "BiTeCl (Cl–Bi–Te from the bottom) on BiTeCl (Te–Bi–Cl from the bottom), parallel", "series": ["One layer on BiTeCl (Te–Bi–Cl from the bottom), parallel, on a common lattice: the upper layer changes", "BiTeCl (Cl–Bi–Te from the bottom) on one layer, parallel, on a common lattice: the lower layer changes", "Bilayers of one compound, octahedral (T), with a centre of inversion: the compound changes"], "method": "Plane-wave PAW DFT in VASP, with static nuclei and a dipole correction, for a free-standing stack. It's relaxed in r²SCAN+rVV10 at 380 eV and 9×9 k-points, and again in each of rev-vdW-DF2, optB86b-vdW and LDA, on that method's own lattice. The lattice is the lone layer's. HSE06-D3(BJ) gives single points on the r²SCAN+rVV10 structures, at 350 eV and 6×6 k-points. Levels are generalised Kohn–Sham ones, on the mesh and the lines of symmetry, or for HSE06 on its mesh and at the main method's edges and valleys. Spin–orbit coupling is left out unless it's named, and starts with spin were tried in r²SCAN+rVV10. Each layer's type of structure is assumed, and it may never have been made in that form. The whole upper layer is shifted along the cell's long diagonal, and at each shift only its mean place in the plane is held. Each stacking keeps its symmetry, which in the hollows is threefold. Barriers and stresses are read from a Fourier series through those energies and slopes. Real bilayers switch by moving their walls, so the barrier gives no coercive field. The FFT grids are set by hand, so that compared runs share them, and VASP warns wherever one is under its accurate size.", "definitions": "In the eclipsed stacking the facing anions lie over each other, and the hollow ones are a third and two thirds of the cell's long diagonal from it. A stacking's letters are its planes' sites from the bottom, with capitals for the anions and a space between layers. Two layers are parallel if the sites run the same way from the first plane of each to its second. The binding energy is against the layers alone on the same lattice, per area of one interface, and a spacing is between the facing planes of atoms.", "known_errors": ["Against measurements, r²SCAN+rVV10's mean absolute error, as a share of their mean, is 16% for the steps of BN's and four dichalcogenides' parallel stacks of 2 to 6 layers (chiefly Wang et al., arXiv:2108.07659, and Cao et al., arXiv:2407.20303; 14 values, mostly too low; 18% in changes between like cases, with 13 of 16 the right way; mark met); 2.8% for a BN bilayer's steps up to 1.7 GPa (arXiv:2609.30491; 5 values, mostly too high; 13% in changes between like cases, with 10 of 10 the right way; mark met); 6% for the splittings at K between the layers of WSe₂ (2 values; 36% in changes between like cases, with 1 of 1 the right way; mark met); 7% for bilayers' shear modes (10 values, mostly too low; 29% in changes between like cases, with 4 of 4 the right way; mark met); 6% for their breathing modes (7 values, mostly too low; 48% in changes between like cases, with 5 of 5 the right way; mark met); 51% for a shear wall's width in WS₂ (Weston et al., arXiv:1911.12664, who don't define it; 1 value, too high; mark missed); 0.3% for hexagonal layers' lattice constants, against their bulk crystals' (11 values, mostly too high; 2.2% in changes between like cases, with 53 of 53 the right way; mark met); 1.6% for the distances between layers' middles, against their bulk crystals' (13 values, mostly too high; 3.4% in changes between like cases, with 67 of 67 the right way; mark met). The marks are our own, and were set beforehand.", "Barriers and binding energies weren't checked against measurements. In an early sample of these bilayers, the bridge's energy differs from the RPA's by 6% (40 cases, and 30% at worst) in r²SCAN+rVV10, and by 77% (40 cases, mostly above, and 124% at worst) in HSE06-D3(BJ). Neither the RPA nor HSE06-D3(BJ) has its own spacings, on which that energy depends steeply.", "The LDA has no long-range dispersion. Its binding energies in an early sample of bilayers differ from r²SCAN+rVV10's by 34% (144 cases, mostly below, and 50% at worst).", "In an early sample, Quantum ESPRESSO differs from VASP by 7% (47 cases, mostly below, and at worst −9.9 against +1.9 mV) in the step, and 11% (56 cases, mostly below, and 18% at worst) in the bridge's energy. Each such percentage is the sum of the differences' sizes over the sum of the values'. A later case can differ by more than the sample's worst.", "A Janus layer's own step differs between the codes through Quantum ESPRESSO's potentials, which were made for PBE. In one MoSSe layer its step is 11% under VASP's with PseudoDojo's and 5% over with SG15's, while harder potentials move VASP's by under 2%.", "Band edges and gaps weren't checked against measurements. These methods' gaps, HSE06's included, are usually under a free layer's quasiparticle gap.", "That coupling would move an edge on those atoms by tenths of an eV, and usually narrow the gap."], "layers_from_the_bottom": [{"layer": "BiTeCl (Te–Bi–Cl from the bottom)", "structure": "octahedral (T)", "r²SCAN+rVV10": {"own_lattice_constant_A": 4.247, "strain_percent": 0.0, "size_of_its_own_step_V": 0.98}}, {"layer": "BiTeCl (Cl–Bi–Te from the bottom)", "structure": "octahedral (T)", "r²SCAN+rVV10": {"own_lattice_constant_A": 4.247, "strain_percent": 0.0, "size_of_its_own_step_V": 0.98}}], "symmetry": "The pair has a centre of inversion at every shift, so no stacking has a dipole, and it isn't a sliding ferroelectric.", "lattice_constant_A": {"r²SCAN+rVV10": 4.247, "rev-vdW-DF2": 4.25, "optB86b-vdW": 4.236, "LDA": 4.183}, "binding_energy_in_the_lower_hollow_meV_per_A2": {"r²SCAN+rVV10": 12.66, "LDA": 8.43}, "stackings": {"first hollow": {"sites": "AbC AbC", "spacing_A": {"r²SCAN+rVV10": 2.719, "rev-vdW-DF2": 2.678, "optB86b-vdW": 2.688, "LDA": 2.551}, "upward_force_left_on_the_upper_layer_eV_per_A_per_cell": {"HSE06-D3(BJ)": -0.055}, "shear_mode_of_rigid_layers_per_cm": {"r²SCAN+rVV10": 14.0, "rev-vdW-DF2": 14.5, "optB86b-vdW": 14.5, "LDA": 14.7}, "breathing_mode_of_rigid_layers_per_cm": {"r²SCAN+rVV10": 22.4, "rev-vdW-DF2": 22.5, "optB86b-vdW": 22.7, "LDA": 23.4}, "gap_eV": {"r²SCAN+rVV10": 2.049, "rev-vdW-DF2": 1.701, "optB86b-vdW": 1.741, "LDA": 1.687, "HSE06": 2.367}, "valence_and_conduction_edges_against_the_vacuum_above_eV": {"r²SCAN+rVV10": [-6.125, -4.076], "rev-vdW-DF2": [-5.998, -4.297], "optB86b-vdW": [-5.942, -4.2], "LDA": [-6.012, -4.326], "HSE06": [-6.315, -3.947]}, "their_places": {"r²SCAN+rVV10": ["0.20 of the way from Γ to K, with 50% and 50% on the layers from the bottom", "Γ, with 50% and 50% on the layers from the bottom"], "HSE06": ["0.20 of the way from Γ to K, with 50% and 50% on the layers from the bottom", "Γ, with 50% and 50% on the layers from the bottom"]}}, "second hollow": {"sites": "AbC BcA", "energy_over_the_first_hollow_meV_per_cell": {"r²SCAN+rVV10": -16.96, "rev-vdW-DF2": -5.61, "optB86b-vdW": -5.41, "LDA": -14.9, "HSE06-D3(BJ)": -11.8}, "spacing_A": {"r²SCAN+rVV10": 2.654, "rev-vdW-DF2": 2.673, "optB86b-vdW": 2.678, "LDA": 2.504}, "upward_force_left_on_the_upper_layer_eV_per_A_per_cell": {"HSE06-D3(BJ)": -0.037}, "shear_mode_of_rigid_layers_per_cm": {"r²SCAN+rVV10": 16.7, "rev-vdW-DF2": 15.1, "optB86b-vdW": 15.2, "LDA": 17.1}, "breathing_mode_of_rigid_layers_per_cm": {"r²SCAN+rVV10": 24.2, "rev-vdW-DF2": 23.3, "optB86b-vdW": 23.6, "LDA": 25.0}, "gap_eV": {"r²SCAN+rVV10": 2.048, "rev-vdW-DF2": 1.727, "optB86b-vdW": 1.769, "LDA": 1.695, "HSE06": 2.361}, "valence_and_conduction_edges_against_the_vacuum_above_eV": {"r²SCAN+rVV10": [-6.095, -4.048], "rev-vdW-DF2": [-5.997, -4.27], "optB86b-vdW": [-5.945, -4.176], "LDA": [-5.984, -4.289], "HSE06": [-6.285, -3.924]}, "their_places": {"r²SCAN+rVV10": ["0.20 of the way from Γ to K, with 50% and 50% on the layers from the bottom", "Γ, with 50% and 50% on the layers from the bottom"], "HSE06": ["0.20 of the way from Γ to K, with 50% and 50% on the layers from the bottom", "Γ, with 50% and 50% on the layers from the bottom"]}}, "bridge": {"sites": "midway between the hollows", "energy_over_the_first_hollow_meV_per_cell": {"r²SCAN+rVV10": 17.19, "LDA": 16.45, "HSE06-D3(BJ)": 27.45}, "spacing_A": {"r²SCAN+rVV10": 2.89, "LDA": 2.747}, "upward_force_left_on_the_upper_layer_eV_per_A_per_cell": {"HSE06-D3(BJ)": -0.046}}, "eclipsed": {"sites": "AbC CaB", "energy_over_the_first_hollow_meV_per_cell": {"r²SCAN+rVV10": 82.14, "rev-vdW-DF2": 86.52, "optB86b-vdW": 94.24, "LDA": 64.64, "HSE06-D3(BJ)": 119.64}, "spacing_A": {"r²SCAN+rVV10": 3.614, "rev-vdW-DF2": 3.573, "optB86b-vdW": 3.554, "LDA": 3.459}, "upward_force_left_on_the_upper_layer_eV_per_A_per_cell": {"HSE06-D3(BJ)": -0.038}}}, "sliding_between_the_hollows": {"methods_agree_on_the_lower_hollow": "yes", "barrier_from_the_lower_hollow_meV_per_cell": {"r²SCAN+rVV10": 34.64, "LDA": 31.81}, "barrier_from_the_lower_hollow_meV_per_A2": {"r²SCAN+rVV10": 2.218, "LDA": 2.099}, "barrier_from_the_higher_hollow_meV_per_cell": {"r²SCAN+rVV10": 17.68, "LDA": 16.91}, "largest_shear_stress_out_of_the_lower_hollow_MPa": {"r²SCAN+rVV10": 435.0, "rev-vdW-DF2": 349.0, "optB86b-vdW": 361.0, "LDA": 427.0}}, "r²SCAN+rVV10_along_the_long_diagonal": {"shift_from_the_eclipsed_stacking_A": [0.0, 1.226, 2.452, 3.065, 3.678, 4.291, 4.904, 6.13], "energy_meV_per_cell": [82.14, 58.0, 0.0, 11.95, 17.19, 1.99, -16.96, 56.05], "spacing_A": [3.614, 3.286, 2.719, 2.823, 2.89, 2.783, 2.654, 3.28]}, "r²SCAN+rVV10_structure_in_the_second_hollow": {"cell_A": [[3.6778, -2.1234, 0.0], [3.6778, 2.1234, 0.0], [0.0, 0.0, 24.0]], "fractional_positions": {"Te": "0.0000 0.0000 0.3042; 0.0000 0.0000 0.6958", "Bi": "0.3333 0.3333 0.3779; 0.6667 0.6667 0.6221", "Cl": "0.6667 0.6667 0.4447; 0.3333 0.3333 0.5553"}}, "run_times": ["r²SCAN+rVV10 relaxation in VASP, 6 runs (3 to 6 atoms): 80 to 428 s each on 8 vCPUs (AMD EPYC, Intel Xeon).", "r²SCAN+rVV10 relaxation in VASP, 6 runs (6 atoms): 200 to 540 s each on 16 vCPUs (AMD EPYC).", "r²SCAN+rVV10 single point and bands in VASP, 2 runs (6 atoms): 148 to 158 s each on 16 vCPUs (AMD EPYC).", "r²SCAN+rVV10 single points in VASP, 2 runs (6 atoms): 547 to 908 s each on 8 vCPUs (AMD EPYC).", "rev-vdW-DF2 relaxation in VASP, 10 runs (3 to 6 atoms): 65 to 405 s each on 8 vCPUs (AMD EPYC, Intel Xeon).", "rev-vdW-DF2 single point and bands in VASP, 2 runs (6 atoms): 81 to 299 s each on 8 vCPUs (AMD EPYC).", "rev-vdW-DF2 single point and bands with spin–orbit coupling in VASP, 2 runs (6 atoms): 302 to 379 s each on 16 vCPUs (AMD EPYC).", "rev-vdW-DF2 single points in VASP, 2 runs (6 atoms): 460 to 465 s each on 8 vCPUs (AMD EPYC).", "optB86b-vdW relaxation in VASP, 10 runs (3 to 6 atoms): 35 to 341 s each on 8 vCPUs (AMD EPYC, Intel Xeon).", "optB86b-vdW single point and bands in VASP, 2 runs (6 atoms): 90 to 127 s each on 8 vCPUs (AMD EPYC).", "optB86b-vdW single points in VASP, 2 runs (6 atoms): 311 to 392 s each on 8 vCPUs (AMD EPYC).", "LDA relaxation in VASP, 10 runs (3 to 6 atoms): 18 to 461 s each on 8 vCPUs (AMD EPYC, Intel Xeon).", "LDA single point and bands in VASP, 2 runs (6 atoms): 74 to 104 s each on 8 vCPUs (AMD EPYC, Intel Xeon).", "LDA single points in VASP, 2 runs (6 atoms): 189 to 225 s each on 8 vCPUs (AMD EPYC).", "HSE06-D3(BJ) single point in VASP, 4 runs (6 atoms): 288 to 431 s each on 32 vCPUs (AMD EPYC, Intel Xeon).", "r²SCAN+rVV10 single points with spin in VASP, 2 runs (6 atoms): 543 to 565 s each on 8 vCPUs (AMD EPYC).", "r²SCAN+rVV10 single points of the layers, together and alone, in VASP, 2 runs (6 atoms): 258 to 469 s each on 8 vCPUs (AMD EPYC)."]}